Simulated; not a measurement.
{"formula": "CaAl2Te4", "space_group": "P4/nbm", "property": "doping limits", "method": {"name": "r²SCAN+rVV10 supercells of the charged native defects, at one k-point, corrected for their size, and set against HSE06's band edges", "program": "VASP 6.6.1, with our DFT code for the band edges and the permittivity, and pydefect 0.10.1 for the correction", "known_error": "Where two crystals' limits differed by 0.75 eV or more, the one with the lower value had reached the higher measured carrier density in 26 of 26 p-type pairs, mostly against three oxides, and 36 of 47 n-type ones, and in wide gaps the limits can be too hopeful by 0.7 eV or more."}, "notes": ["The limits are from vacancies of Ca, Al and Te; interstitial Ca, Al and Te; the antisites Te on Ca, Te on Al, Ca on Te, Al on Te, Al on Ca and Ca on Al. Net charges are in brackets, with any spin. With its electrons paired, each is taken at its usual charges, or, if it has none, at growing charges of both signs, up to one that is too great for it, and beyond 4 only as far as its ions' full charges lead. Unpaired electrons are tried where one of those states has a level for them. A listed state needn't be the defect's stable one anywhere in the gap, and at a high charge may include carriers that the host traps beside it. The supercell has 56 atoms, and its images lie 13.2 Å apart. There, at one mean-value k-point, away from Γ, VASP relaxed 68 defect structures with PBEsol, and then, with r²SCAN+rVV10, each defect's best at each charge that it held. A relaxation stops, often at its first step in the second functional, once it is predicted to gain under 4 meV more in the first or 8 meV in the second, and that gain is counted. One that runs out of steps may have up to 50 meV left. The size correction (after Kumagai and Oba) uses a static permittivity of 12.2 to 12.9 by axis.", "A limit is the Fermi level at which the first of these native defects costs nothing, and says nothing of whether a dopant dissolves or is shallow.", "The remaining notes are on the crystal's structure and ground state.", "The gap in r²SCAN+rVV10 is typically 20 to 30% too narrow, by our tests.", "With spin–orbit coupling a gap in r²SCAN+rVV10 is usually too narrow, so it needn't be nearer the real one than the gap without."], "caution": "Some of these results are doubtful; see the notes after them.", "values": {"host_band_gap_eV": 1.98, "p_type_limit_above_valence_band_eV": 0.21, "n_type_limit_below_conduction_band_eV": 0.32, "growth_for_these_limits": "the best for each doping"}, "structure": {"origin_choice": 2, "cell": {"a": 8.08, "c": 6.703}, "sites": [["Ca", "2a", 0.25, 0.25, 0], ["Al", "2c", 0.75, 0.25, 0], ["Al", "2d", 0.75, 0.25, 0.5], ["Te", "8m", 0.0725, 0.9275, 0.2474]], "relaxed_in": "r²SCAN+rVV10", "starting_structure": "a calculated one, made by putting other elements into a structure from the Materials Project or the Crystallography Open Database and relaxing it with the learned potential PET-OMat"}, "ground_state": {"method": "r²SCAN+rVV10", "program": "our DFT code", "energy_above_hull_meV_per_atom": 7, "magnetic_order": "none"}, "notes_on_the_results": {"notes": ["Aligned by the mean electrostatic potential, HSE06's valence-band top lies 0.25 eV below r²SCAN+rVV10's, and its conduction-band bottom 0.05 eV above r²SCAN+rVV10's, whose gap is 1.69 eV with the supercell's settings. These values leave out spin–orbit coupling, which narrows the ground state's gap by 0.12 eV. The chemical potentials are bounded by the crystal's competing phases, calculated in our DFT code with r²SCAN+rVV10 at 0 K. Any lower form of its own formula is ignored. These energies put the crystal 7 meV per atom above its competing phases of other formulas, which is within the functional's error, so it is taken as level with them, which narrows the chemical potentials' range or fixes them.", "p-type limit: 0.21 eV, counted from the valence-band top into the gap. With the Fermi level there, interstitial Ca (2+) costs nothing. By HSE06's edges that is too near the edge to tell whether p-type doping is hindered. This is with chemical potentials, counted from the elements at 0 K, of −3.85 eV for Ca, −1.31 eV for Al and 0.00 eV for Te, in equilibrium with elemental Te, solid Al₂Te₃ from the Materials Project and solid CaTe from the Materials Project.", "In that growth, with the Fermi level at the valence-band top, the formation energies, in the order in which the donors would pin it, are −0.41 eV for interstitial Ca (2+), 0.74 eV for Te on Ca (2+), 0.89 eV for Te on Al (2+, spin 1/2), 1.41 eV for interstitial Al (3+), 1.44 eV for Te on Al (3+), 1.27 eV for interstitial Al (2+, spin 1/2), 1.27 eV for the Te vacancy (2+), 2.10 eV for Ca on Te (3+, spin 1/2), 0.70 eV for Te on Al (+), 3.09 eV for Ca on Te (4+), 1.85 eV for Al on Ca (2+, spin 1/2), 3.02 eV for Al on Te (3+), 1.06 eV for Te on Ca (+, spin 1/2), 1.49 eV for Al on Ca (+), 3.34 eV for Ca on Te (2+), 3.41 eV for Al on Te (2+, spin 1/2), 2.89 eV for the Te vacancy (+, spin 1/2), 3.98 eV for Al on Te (+) and 4.40 eV for Ca on Te (+, spin 1/2). Where a defect costs more at a greater charge, by these energies it never takes that charge with the Fermi level in the gap. Interstitial Ca (2+) has 8 Te at 3.38 Å, 2 Ca at 3.85 Å and 4 Al at 4.08 Å.", "n-type limit: 0.32 eV, counted from the conduction-band bottom into the gap. With the Fermi level there, the Ca vacancy (2−) costs nothing. This is with chemical potentials, counted from the elements at 0 K, of −3.11 eV for Ca, −0.20 eV for Al and −0.74 eV for Te, in equilibrium with solid Al₂Te₃ from the Materials Project, solid CaTe from the Materials Project and solid Al₇Te₁₀ from the Materials Project.", "In that growth, with the Fermi level at the conduction-band bottom, the formation energies, in the order in which the acceptors would pin it, are −0.64 eV for the Ca vacancy (2−), 0.20 eV for the Al vacancy (3−), 1.02 eV for the Al vacancy (2−, spin 1/2), 0.57 eV for Ca on Al (−), 1.34 eV for Te on Ca (2−), 3.10 eV for Al on Te (3−), 4.22 eV for Te on Ca (4−), 3.18 eV for Te on Ca (3−, spin 1/2), 1.08 eV for the Ca vacancy (−, spin 1/2), 2.23 eV for interstitial Te (2−), 2.38 eV for the Te vacancy (2−), 2.55 eV for Al on Te (2−, spin 1/2), 1.73 eV for Te on Ca (−, spin 1/2), 2.11 eV for the Te vacancy (−, spin 1/2), 2.13 eV for interstitial Te (−, spin 1/2), 5.14 eV for Ca on Te (2−), 2.91 eV for Al on Te (−) and 4.78 eV for Ca on Te (−, spin 1/2). Where a defect costs more at a greater charge, by these energies it never takes that charge with the Fermi level in the gap. Around the Ca vacancy (2−), its 8 nearest Te (at first 3.41 Å away) move about 0.05 Å outwards, and its 4 nearest Al (at first 4.04 Å away) move about 0.1 Å inwards.", "Te on Ca (4+), Te on Ca (3+), Al on Te (5+) and Al on Te (4+) are left out, since each doesn't hold that charge here, and takes electrons from the valence band or from distant atoms. Ca on Te (4−) and Ca on Te (3−) are left out, since each doesn't hold that charge here, and gives electrons to the conduction band or to distant atoms. Whether a defect holds a charge was tested only in PBEsol or r²SCAN, so a state that is left out might be held with the Fermi level between r²SCAN's band edge and HSE06's. The p-type limit lies beyond r²SCAN's own band edge, so such a state could pin the Fermi level sooner. A hole or an electron in a wide orbital that is made of a band's own states is taken to move with that band's edge from r²SCAN to HSE06. The formation energies above include that change, which is 0.49 eV for Te on Al (3+), 0.25 eV for Te on Al (2+, spin 1/2), 0.25 eV for Al on Ca (2+, spin 1/2), 0.25 eV for the Ca vacancy (−, spin 1/2) and 0.05 eV for Ca on Te (−, spin 1/2)."]}, "run_times": {"this_property": ["Our DFT code, r²SCAN single point, 2 runs (14 atoms): 10 s (24 k-points) and 15 s (96 k-points) on 4 vCPUs (AMD EPYC).", "Our DFT code, r²SCAN single point with band energies (14 atoms, 24 k-points, bands at 53 k-points): 12 s on 16 vCPUs (AMD EPYC).", "Our DFT code, r²SCAN single point with band energies (14 atoms, 24 k-points, bands at 28 k-points): 20 s on 4 vCPUs (AMD EPYC).", "Our DFT code, HSE06 single point with band energies (14 atoms, 36 k-points, bands at 1 k-point): 53 s on 16 vCPUs (AMD EPYC).", "Our DFT code, r²SCAN single point with band energies (14 atoms, 54 k-points, bands at 4 k-points): 14 s on 4 vCPUs (Intel Xeon).", "Our DFT code, r²SCAN DFPT Γ-point phonons, permittivity and Born charges with their ground state (14 atoms, 36 k-points, further k-points of its own for the field's response): 1.8 min on 16 vCPUs (Intel Xeon).", "pydefect, finite-size charge corrections, 105 runs: 1 to 5 s each on 4 vCPUs, summing to 4.9 min.", "Its runs, timed or not, include those on the perfect crystal, and any on an element, but not those behind its hull of competing phases."]}}